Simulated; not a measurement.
{"formula": "HgNO2", "space_group": "P2_1/c", "property": "relaxed structure and formation energy", "method": {"name": "r²SCAN+rVV10", "program": "dft", "known_error": "On crystals of molecules or chains in our tests, it missed measured formation enthalpies by 0.07 eV per atom and volumes by 3% on average. Its competing phases and elements may have used any of our builds. Put on one zero, their energies agreed within 0.13 meV per atom in nine of ten, but about one magnetic run in fifty ended in another state."}, "notes": ["A learned potential took the relaxation's first steps, and DFT finished it. No distortion of lower symmetry was looked for, except any that an order of spins or orbitals brings, so the crystal may be unstable against one.", "The values with spin–orbit coupling rest on a further run, with no atom moved. All the others leave it out.", "The hull is built from a list of measured and predicted phases of these elements, in the same method. Most of those were relaxed by a learned potential and then loosely by DFT, which in a few left the potential's cell as it was.", "The cohesive energy is relative to free atoms, and not to free molecules.", "A label such as O1 counts that element's sites, in the structure's order.", "The formation energy is relative to solid Hg, N₂ molecules and O₂ molecules.", "Our list of phases has no other structure of this formula, so none was compared.", "In a crystal of molecules, the gap in r²SCAN+rVV10 was typically 35 to 45% narrower than by G₀W₀ in our tests."], "structure": {"cell": {"a": 4.144, "b": 10.736, "c": 6.094, "beta": 108.64}, "sites": [["Hg", "4e", 0.1505, 0.0844, 0.1447], ["N", "4e", 0.3143, 0.711, -0.0022], ["O", "4e", 0.2302, 0.6064, 0.0411], ["O", "4e", 0.3845, 0.2434, 0.3884]], "relaxed_in": "r²SCAN+rVV10", "before_relaxation": {"source": "a calculated one from the Materials Project", "space_group": "P2_1/c", "cell": {"a": 4.661, "b": 10.741, "c": 6.589, "beta": 109.74}, "sites": [["Hg", "4e", 0.1514, 0.0817, 0.1451], ["N", "4e", 0.3467, 0.7046, 0.0198], ["O", "4e", 0.2765, 0.6031, 0.081], ["O", "4e", 0.3746, 0.2377, 0.3937]]}}, "values": {"formation_energy_eV_per_atom": -0.235, "energy_above_hull_meV_per_atom": 147, "cohesive_energy_eV_per_atom": 3.04, "band_gap_eV": 2.2, "gap_is_direct": false, "least_direct_gap_eV": 2.28, "density_g_per_cm3": 6.38, "volume_Å3_per_atom": 16.05, "magnetic_order": "none", "formation_energy_with_spin_orbit_eV_per_atom": -0.227, "band_gap_with_spin_orbit_eV": 2.22, "least_direct_gap_with_spin_orbit_eV": 2.27, "dimensions_of_bonding": 0, "is_polar": false, "nearest_neighbours_Å": {"N–O": 1.23, "Hg–O": 2.27}, "neighbours": {"Hg": "4 O (1 at 2.27 and 3 at 2.68 to 2.85 Å), 1 Hg at 2.56 Å and 2 N at 2.87 and 2.90 Å [1 more O at 3.10 Å]", "N": "2 O at 1.23 and 1.27 Å (115° apart) and 2 Hg at 2.87 and 2.90 Å", "O1": "1 N at 1.23 Å and 2 Hg at 2.68 and 2.85 Å", "O2": "1 N at 1.27 Å and 2 Hg at 2.27 and 2.79 Å"}, "lowest_mixture_of_other_formulas": [{"formula": "Hg2O(NO3)", "space_group": "P2_1/c", "share_of_atoms": 0.875, "formation_energy_eV_per_atom": -0.429, "structure_is_from": "the Materials Project"}, {"formula": "N2", "space_group": "P4_2/mnm", "share_of_atoms": 0.125, "formation_energy_eV_per_atom": -0.047, "structure_is_from": "the Materials Project"}], "energy_above_that_mixture_meV_per_atom": 147}, "notes_on_the_results": {"notes": ["Through its 4 O, Hg shares corners with 4 Hg (Hg–O–Hg 97 to 136°). That count leaves out N.", "The strongest bonds, judged by their lengths, form separate Hg₂N₂O₄ groups, and the shortest contact between those is Hg–O at 2.79 Å.", "No moments survive from a start with parallel spins.", "The band gap is indirect, from the zone-boundary point k = (0.5, 0, 0) to Γ. The least direct gap lies at the zone-boundary point k = (0.5, 0, 0). Here k is in the reciprocal axes of the conventional cell."]}, "run_times": {"relaxation_and_ground_state": ["r²SCAN+rVV10 single point (16 atoms, 40 k-points, spin-polarised): 7 s on 16 vCPUs (AMD EPYC).", "r²SCAN+rVV10 single point (16 atoms, 24 k-points): 11 s on 4 vCPUs (Intel Xeon).", "r²SCAN+rVV10 relaxation, 3 runs (16 atoms): from 8 s (40 k-points, 2 steps) to 22 s (40 k-points, 14 steps) on 16 vCPUs (AMD EPYC), summing to 41 s.", "r²SCAN+rVV10 single point with band energies (16 atoms, 40 k-points, bands at 117 k-points): 11 s on 16 vCPUs (AMD EPYC).", "r²SCAN+rVV10 single point with band energies, 2 runs (16 atoms, 40 k-points): 19 s (bands at 21 k-points) and 27 s (bands at 10 k-points) on 4 vCPUs (Intel Xeon).", "r²SCAN+rVV10+SOC single point with band energies (16 atoms, 24 k-points, bands at 13 k-points): 9 s on 16 vCPUs (AMD EPYC).", "Together these used 22 vCPU-minutes."]}}